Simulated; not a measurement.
{"series": "Zr(cyclo[CCHCHCHCH])Cl3* → ZrCl3* + cyclo[CCHCHCHCH]*, on the clean faces of conductors", "what_changes": "the face", "about": "These values are gathered from the members' own records, and the series may have further members that aren't given here. A pair of members is compared in the methods that have both. The methods disagree on it if two put it in opposite orders, each by more than any stated margin, and it's otherwise too close to tell if one is within that margin. Signs are counted likewise. A percentage is null where the mean size is within the margin. Agreement between methods doesn't show that they're right.", "quantities": [{"quantity": "the reaction's energy, in eV", "methods_and_checks": ["Plane-wave PAW DFT. rev-vdW-DF2 made the structures and vibrations, from starts that learned potentials proposed, and r²SCAN+rVV10, optB88-vdW and RPBE are single points on those structures. optB88-vdW is close kin to rev-vdW-DF2, so their agreement shows little, and RPBE has no dispersion, so it binds large fragments too weakly. A star marks what is adsorbed. Each fragment is alone in its cell on a clean face, where a film that grows is crowded and rough. Energies are electronic, with no zero-point energy unless they say so. Against 9 binding energies of H, O and small molecules on Ru, Rh and Ir, derived from measurements, the mean absolute error was 0.33 eV (29% of the mean size) in rev-vdW-DF2, 0.49 (43%) in r²SCAN+rVV10, 0.33 (29%) in optB88-vdW and 0.29 (25%) in RPBE. In rev-vdW-DF2, all of them were too strong. RPBE's error is mostly that of NH₃ and two alkanes, which it binds too weakly or not at all. In rev-vdW-DF2, 7 differences between them of over 0.2 eV (0.61 on average) were 25% off, and 100% had the right sign. So rev-vdW-DF2 missed our pass mark (0.2 eV and 25%, with differences under 50% off and 85% right in sign). Trends between faces are barely tested. No measured case had a halogen, a precursor or a large ligand, or was on Mo or a compound. In all 26 whole reactions that were checked against tabulated enthalpies (of metal halides, carbonyls and RuO₄), all four methods put the way from the gaseous precursor to the film too far uphill, by a mean 1.6 to 1.9 eV a molecule (47% to 57% of the mean size). Their spread doesn't show this error, and how it's shared among the steps is unknown."], "members": [{"member": "D0₂₃-ZrAl₃(110)", "rev-vdW-DF2": 1.02, "r²SCAN+rVV10": 1.18, "optB88-vdW": 0.98, "RPBE": 0.67}, {"member": "ZrSi₂(021)", "rev-vdW-DF2": -0.33, "r²SCAN+rVV10": -0.18, "optB88-vdW": -0.18, "RPBE": 0.01}], "agreement": {"margin": 0.05, "all methods but RPBE": {"on_each_member's_sign": {"agree": 2, "disagree": 0}, "on_each_pair's_order": {"agree": 1, "disagree": 0}}, "all methods": {"on_each_member's_sign": {"agree": 1, "disagree": 0, "too_close_to_tell": 1}, "on_each_pair's_order": {"agree": 1, "disagree": 0}}, "r²SCAN+rVV10 against rev-vdW-DF2": {"on_each_member's_sign": {"agree": 2, "disagree": 0}, "on_each_pair's_order": {"agree": 1, "disagree": 0}, "mean_difference": 0.155, "mean_absolute_difference_as_percent_of_the_mean_size": 23.0, "mean_absolute_difference_in_changes_between_members_as_percent_of_their_mean_size": 0.7}, "optB88-vdW against rev-vdW-DF2": {"on_each_member's_sign": {"agree": 2, "disagree": 0}, "on_each_pair's_order": {"agree": 1, "disagree": 0}, "mean_difference": 0.055, "mean_absolute_difference_as_percent_of_the_mean_size": 14.1, "mean_absolute_difference_in_changes_between_members_as_percent_of_their_mean_size": 14.1}, "RPBE against rev-vdW-DF2": {"on_each_member's_sign": {"agree": 1, "disagree": 0, "too_close_to_tell": 1}, "on_each_pair's_order": {"agree": 1, "disagree": 0}, "mean_difference": -0.005, "mean_absolute_difference_as_percent_of_the_mean_size": 51.1, "mean_absolute_difference_in_changes_between_members_as_percent_of_their_mean_size": 51.1}}}, {"quantity": "the barrier, as the rise from the reactants to the highest of them, the top and the products, in eV", "methods_and_checks": ["Plane-wave PAW DFT. rev-vdW-DF2 made the structures and vibrations, from starts that learned potentials proposed, and r²SCAN+rVV10, optB88-vdW and RPBE are single points on those structures. optB88-vdW is close kin to rev-vdW-DF2, so their agreement shows little, and RPBE has no dispersion, so it binds large fragments too weakly. A star marks what is adsorbed. Each fragment is alone in its cell on a clean face, where a film that grows is crowded and rough. Energies are electronic, with no zero-point energy unless they say so. Against 15 barriers of small molecules on Ru, Rh, Ir and NiAl, derived from measurements (three are those of functionals that match molecular beams, one of them RPBE), the mean absolute error was 0.41 eV (46% of the mean size) in rev-vdW-DF2, 0.50 (55%) in r²SCAN+rVV10, 0.35 (39%) in optB88-vdW and 0.16 (18%) in RPBE. On average rev-vdW-DF2 put the 7 from the gas 0.56 eV (77%) too low, the 5 splittings on the surface 0.29 eV (31%) too low and the 3 recombinations 0.28 eV (22%) too high. In rev-vdW-DF2, 29 differences between them of over 0.2 eV (0.87 on average) were 58% off, and 86% had the right sign. So rev-vdW-DF2 missed our pass mark (0.2 eV and 25%, with differences under 50% off and 85% right in sign). RPBE met it. Trends between faces are barely tested. No measured case had a halogen, a precursor or a large ligand, or was on Mo or a silicide. In all 26 whole reactions that were checked against tabulated enthalpies (of metal halides, carbonyls and RuO₄), all four methods put the way from the gaseous precursor to the film too far uphill, by a mean 1.6 to 1.9 eV a molecule (47% to 57% of the mean size). Their spread doesn't show this error, and how it's shared among the steps is unknown."], "members": [{"member": "D0₂₃-ZrAl₃(110)", "rev-vdW-DF2": 1.48, "r²SCAN+rVV10": 1.65, "optB88-vdW": 1.39, "RPBE": 1.13}, {"member": "ZrSi₂(021)", "rev-vdW-DF2": 0.84, "r²SCAN+rVV10": 1.04, "optB88-vdW": 0.86, "RPBE": 1.0}], "agreement": {"margin": 0.05, "all methods but RPBE": {"on_each_member's_sign": {"agree": 2, "disagree": 0}, "on_each_pair's_order": {"agree": 1, "disagree": 0}}, "all methods": {"on_each_member's_sign": {"agree": 2, "disagree": 0}, "on_each_pair's_order": {"agree": 1, "disagree": 0}}, "r²SCAN+rVV10 against rev-vdW-DF2": {"on_each_member's_sign": {"agree": 2, "disagree": 0}, "on_each_pair's_order": {"agree": 1, "disagree": 0}, "mean_difference": 0.185, "mean_absolute_difference_as_percent_of_the_mean_size": 15.9, "mean_absolute_difference_in_changes_between_members_as_percent_of_their_mean_size": 4.7}, "optB88-vdW against rev-vdW-DF2": {"on_each_member's_sign": {"agree": 2, "disagree": 0}, "on_each_pair's_order": {"agree": 1, "disagree": 0}, "mean_difference": -0.035, "mean_absolute_difference_as_percent_of_the_mean_size": 4.7, "mean_absolute_difference_in_changes_between_members_as_percent_of_their_mean_size": 17.2}, "RPBE against rev-vdW-DF2": {"on_each_member's_sign": {"agree": 2, "disagree": 0}, "on_each_pair's_order": {"agree": 1, "disagree": 0}, "mean_difference": -0.095, "mean_absolute_difference_as_percent_of_the_mean_size": 22.0, "mean_absolute_difference_in_changes_between_members_as_percent_of_their_mean_size": 79.7}}}]}